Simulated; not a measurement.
{"formula": "ScPdAuSn", "space_group": "F-43m", "property": "Mössbauer parameters", "of": {"nucleus": "119Sn"}, "method": {"name": "r²SCAN", "program": "dft", "known_error": "In our tests its isomer shifts missed 27 measured ones by 0.12 mm/s on average, and its splittings were typically a quarter off, and too large for tin(II)."}, "notes": ["The parameters are for atoms at rest. Velocities are for the γ ray of 23.87 keV.", "The isomer shift is against CaSnO₃ or SnO₂, from the density at the nucleus by a straight line that is fitted to the measured shifts of 27 sites. How well it ranks similar crystals hasn't been tested.", "The values leave out spin–orbit coupling."], "values": {"sites": {"Sn": {"isomer_shift_mm_per_s": 1.55, "quadrupole_splitting_mm_per_s": 0}}}, "structure": {"cell": {"a": 6.656}, "sites": [["Sc", "4a", 0, 0, 0], ["Pd", "4c", 0.25, 0.25, 0.25], ["Au", "4d", 0.75, 0.75, 0.75], ["Sn", "4b", 0.5, 0.5, 0.5]], "relaxed_in": "r²SCAN", "starting_structure": "a calculated one from the Alexandria database"}, "ground_state": {"method": "r²SCAN", "program": "dft", "energy_above_hull_meV_per_atom": 92, "magnetic_order": "none"}, "notes_on_the_results": {"notes": ["By Löwdin's projections, Sn's valence shell holds 1.44 s and 3.22 p electrons. These counts move charge from anions to cations, so they compare only between sites with like neighbours, and to about 0.03 electron. In a few test crystals an s electron was worth about +3.6 mm/s of shift, and a p electron −0.4."]}, "run_times": {"this_property": ["r²SCAN single point with electric field gradients, 2 runs (4 atoms): 17 s (17×17×17 k-mesh) and 30 s (24×24×24 k-mesh) on 4 vCPUs (AMD EPYC).", "r²SCAN single point (4 atoms, 14×14×14 k-mesh): 15 s on 4 vCPUs (AMD EPYC).", "Together these used 4.1 vCPU-minutes."]}}